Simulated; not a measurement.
{"formula": "FeNiAu2", "space_group": "P4mm", "property": "magnetic ground state among collinear orders", "method": {"name": "r²SCAN", "program": "dft", "known_error": "On metals of V to Ni other than oxides and halides in our tests, it told rightly whether a magnet has a net moment or is an antiferromagnet in 82 of 96, made strong magnets' net moments 14% too large on average, and gave moments to 13 of 22 that have no magnetic order. Its competing phases and elements may have used any of our builds. Put on one zero, their energies agreed within 0.13 meV per atom in nine of ten, but about one magnetic run in fifty ended in another state."}, "notes": ["The moments are spins alone, and a site's is that within a sphere whose radius is about 0.4 of its atom's shortest bond.", "A label such as Au2 counts that element's sites, in the structure's order.", "The values with spin–orbit coupling rest on a further run, with no atom moved and the spins started along c. All the others leave it out.", "Moments that are too large can reverse the polarisation's sign, as they do in iron.", "r²SCAN puts the magnetic metals Cr, Fe and Co too low in energy beside many of their compounds, so one that has been made can seem unstable, most of all where that element is among its competing phases.", "In our tests r²SCAN made most magnetic metals' net moments too large, a few by over half. A weak moment can be several times too large, and even a large one may not be real."], "caution": "Some of these results are doubtful; see the notes after them.", "structure": {"cell": {"a": 2.913, "c": 6.87}, "sites": [["Fe", "1a", 0, 0, 0], ["Ni", "1b", 0.5, 0.5, 0.1832], ["Au", "1a", 0, 0, 0.4321], ["Au", "1b", 0.5, 0.5, 0.7399]], "relaxed_in": "r²SCAN", "starting_structure": "a calculated one from the Alexandria database"}, "values": {"magnetic_order": "ferromagnetic", "kind_of_order_is_decided_in_this_method": true, "net_moment_μB_per_formula_unit": 3.88, "magnetisation_T": 0.78, "site_moments_μB": {"Fe": 3.19, "Ni": 0.75, "Au2": 0.05}, "spin_polarisation_at_fermi_level_percent": -35, "with_spin_orbit": {"sizes_of_spin_moments_μB": {"Fe": 3.19, "Ni": 0.75}, "net_spin_moment_μB_per_formula_unit": 3.87}, "without_it_on_the_same_k_points": {"sizes_of_spin_moments_μB": {"Fe": 3.19, "Ni": 0.75}, "net_spin_moment_μB_per_formula_unit": 3.88}, "list_of_orders": [{"order": "parallel spins", "energy_meV_per_magnetic_atom": 0}, {"order": "spins opposed in none of the Fe–Fe pairs at 2.92 Å, none at 4.13 Å and all at 6.81 Å", "energy_meV_per_magnetic_atom": 5.4}, {"order": "spins opposed in 1/4 of the Fe–Fe pairs at 2.92 Å, half at 4.13 Å and all at 6.81 Å", "energy_meV_per_magnetic_atom": 58}, {"order": "spins opposed in half of the Fe–Fe pairs at 2.92 Å, half at 4.13 Å and none at 6.81 Å", "energy_meV_per_magnetic_atom": 89}, {"order": "spins opposed in all of the Fe–Fe pairs at 2.92 Å, none at 4.13 Å and all at 6.81 Å", "energy_meV_per_magnetic_atom": 123}]}, "ground_state": {"method": "r²SCAN", "program": "dft", "energy_above_hull_meV_per_atom": 78}, "notes_on_the_results": {"notes": ["By their coarse meshes of k-points, the list's energies can be several meV off.", "The polarisation is averaged over about 0.1 eV, and is negative since it favours the minority spin.", "This is the lowest state found from ten collinear starts. The list's distances and energies, per Fe or Ni atom, are from rougher runs with fewer k-points, on the structure relaxed from parallel spins. With the two compared states relaxed and with the full k-points, the best other state lies 6.7 meV per Fe or Ni atom higher. The list leaves out further states, from +105 up."]}}